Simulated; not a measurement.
{"material": "amorphous SiO₂/largely crystalline HfO₂ with an oxide layer of 75% In and 25% Ti", "family": "dipole layers between amorphous silica and largely crystalline hafnia", "design": {"dopant": "In", "codopant": "Ti", "share": 25}, "added_cations_1e14_per_cm2": {"In": 5.44, "Ti": 1.81}, "method": "Learned potentials made this structure. NEP89 quenched the two films, and PET-MAD relaxed them, and then, with every mass set to 25 u, melted the middle of the stack at 5000 K, held it at 3200 K for 4.5 ps, cooled it to 1400 K in 9 ps and then to 100 K, and relaxed it. r²SCAN at 500 eV (PAW, Γ point, dipole correction) then relaxed it for up to 12 steps, towards 0.12 eV/Å. Atoms tagged 0 stayed where the potentials put them, and those tagged 2 moved as one body. The undoped stacks' and crystalline oxides' values were calculated beforehand in the DFT code, with the same PAW files. A threshold shift is the vacuum step of a blank, which is the same stack with a layer of HfO₂, less this stack's.", "check_against_measurements": "This method missed its check: for six elements, differences between mean shifts were 0.32 V off, where 0.25 was allowed and predicting no change gives 0.44. That supports a large change's direction, and not its size. The other quantities are unchecked. No measured shift was compared for In. Measured with Ti alone, in other stacks: about +0.25 V for 1 nm of its oxide (Maeng et al., Applied Physics Letters 96, 082905, 2010).", "limits": "There is no silicon channel, gate metal or fixed charge, and the layer was put at the interface by hand. The potentials have no explicit long-range electrostatics. PET-MAD's energies favour large dipoles more than r²SCAN's do, so it probably exaggerates differences between layers. The slab's free faces can set its gap. The melt's height is fixed by an assumed volume for each oxide, which the added thickness mostly repeats.", "note": "This is one small glass. Its step scatters from glass to glass by 0.6 to 1.2 V, depending on the layer, so only the mean of many is a prediction. A state's shares are as the DFT code divides it among the atoms, and another division would give other shares.", "zero_of_the_shifts": "The blank only adds HfO₂ to HfO₂, which should shift nothing, yet its vacuum step lies 0.26 ± 0.05 V from that of the stack with no layer, for an unknown cause. So the zero of these shifts is unsure by about that much, and those from the blank were mostly more negative than the measured ones. This layer's mean shift is negative from the blank and positive from the stack with no layer, so the calculation doesn't show which way it moves a threshold.", "threshold_shift_of_all_cells_V": {"mean": -0.043, "standard_error": 0.065, "cells": 127, "mean_from_the_stack_with_no_layer": 0.22}, "r2SCAN": {"vacuum_step_hafnia_less_silica_eV": -1.659, "slab_gap_eV": 2.918, "highest_filled_state_shares": {"Si": 0.01, "O": 0.94, "Hf": 0.04, "In": 0.01, "Ti": 0.0}, "lowest_empty_state_shares": {"Si": 0.0, "O": 0.24, "Hf": 0.03, "In": 0.03, "Ti": 0.7}, "threshold_shift_V": 0.24, "largest_force_left_eV_per_angstrom": 0.632, "dopants": {"In": {"effective_coordination_number": 5.15, "oxygen_bond_angstrom": 2.135, "share_of_its_oxygens_on_Si": 0.37, "share_of_its_oxygens_on_Hf": 0.77}, "Ti": {"effective_coordination_number": 4.14, "oxygen_bond_angstrom": 1.87, "share_of_its_oxygens_on_Si": 0.5, "share_of_its_oxygens_on_Hf": 0.5}}, "Si_O_Si_bridges": 40, "oxygens_on_one_Si": 17, "O_O_bonds": 0}, "structure_from_the_learned_potentials": {"cell_angstrom": [10.5, 10.5, 29.0], "elements": "Si O O Si Si Si Si O O Si Si O Si O O O O O O Si O O Si O O O O Si O Si O Si O O O O O O Si O O O Si O Si O Si Si O Si O Si Si O O Si O O O O O O O Si O Si O O O O O O O O O Hf Hf Hf O O O Hf O Hf O Hf O Hf Hf Hf O O O Hf O O Hf Hf O O Hf Hf O O O Hf O O Hf O O Hf O O O O O Hf Hf O O Hf O O Hf O O Hf Hf O O O O O O O O O O O Hf O O O O In O O O O Ti O O O Ti In In In O O O O O In In", "tags": "000110000011010101110110011001011111011101001111100011011110010010101010121212222212222122112112112121211122111211212122112212222111211211211122111111111111111111111", "positions_angstrom": [[0.76, 0.581, 5.978], [4.452, 4.374, 8.144], [8.65, 3.185, 6.867], [4.782, 3.47, 12.202], [9.542, 4.55, 10.724], [4.683, 7.5, 6.677], [5.706, 1.906, 6.07], [0.191, 9.733, 6.685], [2.17, 0.05, 5.326], [8.631, 1.666, 6.278], [6.186, 7.407, 10.37], [4.739, 8.094, 10.238], [9.533, 9.768, 7.827], [1.151, 8.456, 16.009], [4.379, 6.017, 6.065], [9.544, 3.201, 11.672], [1.183, 1.844, 6.903], [5.554, 9.838, 12.117], [8.342, 5.42, 11.426], [9.818, 2.821, 13.233], [5.341, 3.475, 5.806], [5.78, 10.454, 9.567], [7.007, 5.531, 12.396], [3.704, 10.429, 7.58], [3.813, 7.754, 8.033], [7.908, 0.452, 11.3], [0.461, 5.258, 11.008], [9.352, 4.511, 7.471], [2.787, 3.875, 6.167], [10.275, 8.459, 15.084], [4.206, 8.718, 5.687], [3.221, 10.43, 16.597], [10.29, 9.786, 9.238], [2.477, 7.044, 17.754], [0.95, 2.793, 13.513], [0.373, 10.469, 11.592], [7.197, 1.58, 5.528], [7.247, 8.602, 10.633], [3.621, 3.391, 9.252], [6.288, 4.083, 12.421], [8.646, 0.603, 7.52], [4.065, 3.891, 10.75], [1.56, 3.396, 7.115], [2.054, 3.38, 8.66], [3.296, 7.929, 9.559], [2.454, 0.709, 15.459], [1.323, 6.58, 11.343], [4.607, 0.459, 12.921], [2.318, 9.219, 9.849], [7.62, 7.162, 7.826], [9.89, 1.242, 5.285], [4.726, 0.668, 8.611], [6.628, 10.073, 10.891], [5.099, 1.871, 12.317], [8.622, 8.436, 7.823], [0.786, 9.388, 10.451], [6.92, 6.616, 9.174], [3.875, 1.78, 9.422], [4.306, 7.509, 14.323], [9.582, 4.357, 9.067], [0.354, 4.46, 6.836], [0.418, 7.914, 11.072], [4.675, 0.869, 5.351], [4.265, 4.461, 6.52], [9.425, 1.263, 13.56], [3.661, 10.243, 5.955], [2.524, 6.658, 10.214], [8.454, 5.859, 7.242], [1.801, 6.414, 12.878], [5.608, 1.663, 7.688], [7.099, 6.383, 13.774], [6.298, 7.531, 6.939], [4.88, 3.528, 18.056], [6.656, 1.618, 23.713], [9.094, 9.344, 15.81], [5.218, 1.617, 22.187], [8.524, 3.278, 16.266], [10.474, 5.113, 22.183], [6.33, 10.366, 21.9], [9.101, 5.112, 23.651], [3.805, 6.873, 21.708], [10.468, 1.617, 22.184], [7.522, 3.03, 18.407], [5.216, 8.619, 22.193], [3.803, 10.37, 21.705], [7.804, 10.366, 23.285], [9.063, 3.357, 21.7], [3.641, 6.852, 19.521], [7.806, 6.865, 23.285], [7.807, 3.362, 23.283], [10.238, 5.143, 20.111], [10.373, 6.868, 18.094], [3.845, 8.622, 23.665], [2.881, 7.343, 15.66], [9.839, 1.633, 19.856], [9.056, 6.867, 21.7], [1.035, 8.51, 18.301], [8.823, 10.101, 19.681], [1.404, 8.618, 23.712], [2.431, 8.615, 19.776], [2.554, 6.867, 23.29], [3.453, 3.4, 19.519], [6.339, 3.366, 21.892], [7.38, 1.582, 16.172], [3.817, 8.941, 16.51], [9.051, 3.585, 19.594], [1.09, 3.365, 21.892], [6.662, 5.113, 23.713], [3.552, 10.474, 19.609], [2.028, 3.256, 17.963], [6.58, 8.321, 16.029], [2.555, 3.365, 23.286], [5.018, 1.501, 20.008], [7.702, 5.141, 19.825], [1.083, 6.867, 21.899], [2.483, 5.198, 19.564], [1.081, 10.368, 21.899], [8.971, 6.771, 19.554], [2.551, 10.368, 23.289], [9.097, 8.617, 23.655], [5.106, 6.7, 18.048], [6.325, 8.364, 18.123], [3.846, 1.618, 23.661], [3.812, 3.364, 21.704], [6.28, 5.001, 18.377], [6.331, 6.868, 21.902], [1.41, 5.114, 23.712], [10.468, 8.618, 22.185], [5.223, 5.114, 22.188], [4.993, 8.761, 19.731], [10.007, 10.085, 18.085], [9.806, 4.06, 17.698], [9.053, 10.368, 21.698], [4.973, 5.139, 20.078], [2.379, 1.583, 19.857], [6.657, 8.616, 23.715], [2.052, 5.471, 15.697], [7.672, 8.447, 19.739], [1.404, 1.62, 23.714], [10.219, 8.588, 20.058], [5.941, 8.653, 14.149], [5.101, 10.459, 14.407], [3.85, 5.116, 23.657], [9.097, 1.612, 23.658], [7.862, 9.227, 13.409], [2.034, 4.588, 13.81], [2.094, 10.336, 17.88], [9.743, 6.957, 15.01], [3.085, 0.198, 12.587], [0.145, 9.338, 13.782], [8.68, 0.303, 16.691], [9.12, 3.717, 14.4], [7.37, 10.42, 18.18], [7.138, 4.739, 16.424], [9.066, 10.235, 12.589], [0.868, 1.594, 18.21], [7.876, 6.561, 15.681], [1.199, 5.164, 17.706], [3.852, 3.903, 13.411], [9.913, 1.658, 16.624], [7.648, 6.807, 17.898], [4.344, 0.576, 17.633], [5.941, 6.452, 11.605], [1.417, 0.579, 13.607], [5.999, 1.704, 17.984]]}, "structure_after_r2SCAN": {"cell_angstrom": [10.5, 10.5, 29.0], "elements": "Si O O Si Si Si Si O O Si Si O Si O O O O O O Si O O Si O O O O Si O Si O Si O O O O O O Si O O O Si O Si O Si Si O Si O Si Si O O Si O O O O O O O Si O Si O O O O O O O O O Hf Hf Hf O O O Hf O Hf O Hf O Hf Hf Hf O O O Hf O O Hf Hf O O Hf Hf O O O Hf O O Hf O O Hf O O O O O Hf Hf O O Hf O O Hf O O Hf Hf O O O O O O O O O O O Hf O O O O In O O O O Ti O O O Ti In In In O O O O O In In", "tags": "000110000011010101110110011001011111011101001111100011011110010010101010121212222212222122112112112121211122111211212122112212222111211211211122111111111111111111111", "positions_angstrom": [[0.76, 0.581, 5.978], [4.452, 4.374, 8.144], [8.65, 3.185, 6.867], [4.8, 3.454, 12.153], [9.569, 4.552, 10.679], [4.683, 7.5, 6.677], [5.706, 1.906, 6.07], [0.191, 9.733, 6.685], [2.17, 0.05, 5.326], [8.631, 1.666, 6.278], [6.116, 7.307, 10.327], [4.698, 8.063, 10.282], [9.533, 9.768, 7.827], [1.438, 8.262, 15.553], [4.379, 6.017, 6.065], [9.58, 3.11, 11.416], [1.183, 1.844, 6.903], [5.682, 9.839, 12.146], [8.341, 5.364, 11.352], [9.891, 2.717, 12.941], [5.341, 3.475, 5.806], [5.753, 10.387, 9.554], [6.993, 5.468, 12.279], [3.704, 10.429, 7.58], [3.813, 7.754, 8.033], [7.993, 0.341, 11.102], [0.46, 5.283, 11.156], [9.352, 4.511, 7.471], [2.787, 3.875, 6.167], [10.488, 8.289, 14.804], [4.206, 8.718, 5.687], [3.892, 10.287, 15.948], [10.29, 9.755, 9.233], [3.04, 6.899, 17.196], [1.029, 2.57, 13.139], [0.48, 10.569, 11.528], [7.197, 1.58, 5.528], [7.195, 8.468, 10.665], [3.627, 3.387, 9.235], [6.323, 4.002, 12.45], [8.646, 0.603, 7.52], [4.087, 3.898, 10.716], [1.56, 3.396, 7.115], [2.054, 3.38, 8.66], [3.284, 7.925, 9.542], [2.726, 0.804, 15.317], [1.343, 6.642, 11.36], [4.679, 0.435, 12.863], [2.334, 9.231, 9.81], [7.62, 7.162, 7.826], [9.89, 1.242, 5.285], [4.726, 0.668, 8.611], [6.668, 9.987, 10.831], [5.062, 1.84, 12.204], [8.622, 8.436, 7.823], [0.826, 9.44, 10.427], [6.887, 6.571, 9.125], [3.874, 1.776, 9.42], [4.594, 7.151, 13.737], [9.582, 4.357, 9.067], [0.354, 4.46, 6.836], [0.453, 7.989, 11.136], [4.675, 0.869, 5.351], [4.265, 4.461, 6.52], [9.253, 1.299, 13.379], [3.661, 10.243, 5.955], [2.465, 6.661, 10.165], [8.454, 5.859, 7.242], [1.959, 6.482, 12.874], [5.608, 1.663, 7.688], [7.181, 6.465, 13.541], [6.298, 7.531, 6.939], [5.385, 3.324, 17.602], [7.247, 1.433, 23.228], [9.31, 8.891, 15.778], [5.809, 1.432, 21.702], [8.913, 3.143, 15.881], [11.065, 4.928, 21.698], [6.921, 10.181, 21.415], [9.692, 4.926, 23.166], [4.396, 6.688, 21.223], [11.059, 1.432, 21.699], [8.035, 2.858, 17.969], [5.807, 8.433, 21.708], [4.394, 10.185, 21.22], [8.394, 10.18, 22.8], [9.654, 3.172, 21.215], [4.175, 6.664, 19.046], [8.397, 6.68, 22.8], [8.398, 3.177, 22.798], [10.826, 4.937, 19.604], [10.904, 6.718, 17.63], [4.436, 8.437, 23.18], [3.054, 7.068, 14.943], [10.444, 1.456, 19.372], [9.647, 6.682, 21.216], [1.642, 8.335, 17.788], [9.548, 9.985, 19.184], [1.995, 8.432, 23.227], [3.028, 8.396, 19.313], [3.144, 6.682, 22.805], [3.971, 3.188, 19.057], [6.93, 3.18, 21.407], [7.786, 1.401, 15.769], [4.036, 8.751, 15.511], [9.624, 3.37, 19.11], [1.681, 3.18, 21.407], [7.253, 4.928, 23.228], [4.132, 10.241, 19.115], [2.494, 3.086, 17.555], [6.802, 8.184, 15.784], [3.146, 3.18, 22.801], [5.594, 1.299, 19.512], [8.282, 4.956, 19.372], [1.674, 6.682, 21.414], [3.032, 5.022, 19.088], [1.672, 10.183, 21.414], [9.53, 6.602, 19.087], [3.142, 10.183, 22.804], [9.688, 8.432, 23.171], [5.69, 6.577, 17.709], [6.915, 8.26, 17.833], [4.437, 1.432, 23.176], [4.403, 3.178, 21.219], [6.803, 4.833, 17.984], [6.922, 6.683, 21.417], [2.001, 4.929, 23.227], [11.058, 8.433, 21.7], [5.814, 4.929, 21.704], [5.601, 8.586, 19.397], [10.714, 10.019, 17.544], [10.255, 3.902, 17.205], [9.644, 10.183, 21.213], [5.507, 4.915, 19.623], [2.984, 1.354, 19.311], [7.248, 8.431, 23.23], [2.167, 5.265, 15.346], [8.338, 8.323, 19.312], [1.995, 1.435, 23.229], [10.857, 8.435, 19.561], [5.974, 8.531, 14.04], [5.138, 10.571, 14.414], [4.441, 4.931, 23.172], [9.688, 1.427, 23.173], [7.919, 9.263, 13.372], [1.924, 4.42, 13.518], [2.84, 10.036, 17.388], [10.002, 6.826, 14.406], [3.209, -0.071, 12.536], [0.163, 9.471, 13.702], [9.108, 0.148, 16.212], [9.469, 3.816, 14.055], [8.016, 10.325, 17.81], [7.537, 4.6, 16.007], [9.095, 10.211, 12.484], [1.541, 1.304, 17.384], [8.212, 6.475, 15.32], [1.656, 4.993, 17.367], [3.83, 3.857, 13.342], [10.34, 1.496, 16.017], [8.174, 6.643, 17.488], [5.12, 0.023, 17.11], [5.858, 6.216, 11.428], [1.577, 0.525, 13.504], [6.49, 1.513, 17.548]]}, "run_times": ["melt and quench of 2 cells with the learned potential PET-MAD, 64 runs (165 atoms): 2,012 to 5,506 s each on 4 vCPUs (AMD EPYC, Intel Xeon).", "r²SCAN relaxation, 127 runs (165 atoms): 102 to 1,129 s each on 16 vCPUs (AMD EPYC, Intel Xeon).", "HSE06 single point, 4 runs (165 atoms): 474 to 1,427 s each on 16 vCPUs (AMD EPYC, Intel Xeon)."]}